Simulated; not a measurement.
{"formula": "Cs2Zn3GeAs4", "space_group": "C222", "property": "electric field gradients and quadrupole couplings", "method": {"name": "r²SCAN+rVV10", "program": "dft", "known_error": "In our tests on 74 crystals, 83 quadrupole couplings of various elements lay typically 10% from the measured ones, and within 25% four times in five, though small ones can be far off."}, "notes": ["The gradients are for atoms at rest. Vzz is the tensor's principal value of largest size. A coupling is the size of eQVzz/h, for the isotope's tabulated quadrupole moment Q (Stone, IAEA, INDC(NDS)-0833, 2021). A site's number counts its element's sites in the structure's order."], "caution": "Some of these results are doubtful; see the notes after them.", "structure": {"cell": {"a": 5.821, "b": 15.123, "c": 5.813}, "sites": [["Cs", "4k", 0.25, 0.25, 0.2446], ["Zn", "2a", 0, 0, 0], ["Zn", "2b", 0, 0.5, 0], ["Zn", "2c", 0.5, 0, 0.5], ["Ge", "2d", 0, 0, 0.5], ["As", "8l", 0.2425, 0.0992, 0.7419]], "relaxed_in": "r²SCAN+rVV10", "starting_structure": "a calculated one, made by putting other elements into a structure from the Materials Project or the Crystallography Open Database and relaxing it with the learned potential PET-OMat"}, "values": {"sites": {"Cs": {"Vzz_1e21_V_per_m2": -5.23, "asymmetry": 0.16, "isotope": "133Cs", "quadrupole_coupling_size_MHz": 0.434, "highest_NQR_line_MHz": 0.093}, "Zn1": {"Vzz_1e21_V_per_m2": 1.43, "asymmetry": 0.97, "isotope": "67Zn", "quadrupole_coupling_size_MHz": 4.21, "highest_NQR_line_MHz": 1.12}, "Zn2": {"Vzz_1e21_V_per_m2": 0.6, "asymmetry": 0.03, "isotope": "67Zn", "quadrupole_coupling_size_MHz": 1.78, "highest_NQR_line_MHz": 0.535}, "Zn3": {"Vzz_1e21_V_per_m2": 1.42, "asymmetry": 1.0, "isotope": "67Zn", "quadrupole_coupling_size_MHz": 4.19, "highest_NQR_line_MHz": 1.11}, "Ge": {"Vzz_1e21_V_per_m2": -2.51, "asymmetry": 0.0, "isotope": "73Ge", "quadrupole_coupling_size_MHz": 11.9, "highest_NQR_line_MHz": 1.98}, "As": {"Vzz_1e21_V_per_m2": 15.0, "asymmetry": 0.06, "Vzz_axis": "towards a neighbouring Ge", "isotope": "75As", "quadrupole_coupling_size_MHz": 113, "highest_NQR_line_MHz": 56.4}}}, "ground_state": {"method": "r²SCAN+rVV10", "program": "dft", "energy_above_hull_meV_per_atom": 0, "magnetic_order": "none"}, "notes_on_the_results": {"notes": ["Among the atoms of As, Vzz lies along 4 different directions.", "By Löwdin's projections, As's p orbital along the axis of Vzz holds 1.12 electrons, and the two across it 1.49 each on average. These counts move charge from anions to cations, so they compare only between sites with like neighbours, and to about 0.03 electron. In our tests such counts followed large changes of a gradient, but not always those of about 10%.", "At Cs, Zn1, Zn2, Zn3 and Ge, a coarser mesh of k-points may change the gradient by up to a quarter, or by 0.04 × 10²¹ V/m² where it is small.", "Where the asymmetry is near 1, Vzz's sign and axis say little.", "The remaining notes are on the crystal's structure and ground state.", "The ground state's bands, in r²SCAN+rVV10, touch or overlap only slightly, and that functional can close a real gap."]}, "run_times": {"this_property": ["r²SCAN+rVV10 single point with electric field gradients, 2 runs (10 atoms): 28 s (864 k-points) and 29 s (1,512 k-points) on 16 vCPUs.", "r²SCAN+rVV10 single point (10 atoms, 420 k-points): 27 s on 16 vCPUs (Intel Xeon).", "Together these used 22 vCPU-minutes."]}}